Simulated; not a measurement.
{"conductor": "Al3Sc (L12)", "space_group": "Pm-3m (221)", "shape": "a free-standing (110) film with both faces ending in Al", "atoms_in_the_bare_cut's_repeat": "Al14Sc4", "nominal_thickness_nm_at_r²SCAN's_lattice": 1.3, "series": ["The (110) films of Al3Sc (L12) with both faces ending in Al", "Conductors' bare films of about 1.15 nm in thickness"], "about": "The ballistic conductance counts the channels that are open along the current, with the atoms at rest. It's the most that this perfect periodic structure could pass, with ideal contacts, and isn't a resistivity: a real line conducts far less once it's longer than a mean free path, and roughness can scatter its surface's states most.", "method": "Plane-wave PAW DFT in VASP, in r²SCAN, PBEsol and RPBE, at 450 eV, with the datasets Al and Sc_sv, about 15 Å of vacuum and no dipole correction. The structure is r²SCAN's, and in PBEsol and RPBE it's scaled evenly to that method's own bulk volume, without being relaxed again. The self-consistent run, which gives the work function, has a Gaussian smearing of 0.06 eV, and k-points that span 60 Å or more. In its fixed potential we took the bands and their slopes at 736 k-points in r²SCAN, on a mesh that is 3 times as fine near the Fermi level. Our own script then continued each level linearly across its cell of that mesh, found the chemical potential at 300 K, and averaged the number of open channels over the electrons' energies. The bulk's values are calculated likewise, along the same direction. The nominal thickness is that of a layer that holds the conductor's atoms at the bulk's mean volume for an atom. The excess energy is at 0 K, over as much of the bulk crystal as its atoms make, with the rest as Al metal. That is a lower bound, as the conductor may form a richer compound before it can stand beside that element. 1 fΩ m² is 10⁻¹⁵ Ω m², and one quantum is 77.5 µS.", "structure_found_by": "It's a flat cut through the crystal. It keeps r²SCAN's bulk lattice along its plane, in the shortest repeat. PBEsol relaxed all its atoms, both as cut and from a shaken start with no symmetry. The shaken one ended no lower, to within 7 meV, so r²SCAN then relaxed the other. Longer repeats and other packings weren't searched, so it needn't be the lowest form, and a real film might reconstruct or break up. r²SCAN's relaxation has 0.1 eV of smearing, and k-points that span 40 Å or more. With those it also tried a start with parallel moments and one with mixed signs. No moment of 0.1 μB stayed that lowers the cell by 3 meV, so the final runs start with no spin.", "tests": "Our sums gave free electrons' exact conductance within 1% in one, two and three dimensions, but they can miscount at a node or a small gap, usually upwards, unless the mesh there is very fine. Several metals' bulk conductances are within about 1% of those that a second code, our DFT code, gave by another method, and CoSi's and CuAl2's within 3%. A finer mesh moved most tested bulks' by at most about 1%. In seven films, of Cu, Ru, Mo, NiAl, MoP, CoSi and NbAs, a cutoff of 600 eV, 5 Å more vacuum, denser k-points or a finer mesh for the bands moved r²SCAN's conductance by at most 1.1%, its excess energy by 0.4% and its work function by 0.03 eV (0.7%). ", "lab_check": "The conductance hasn't been checked against measurements. The work functions missed our check, on 24 clean faces of ten elements, in films of 1.5 nm or more, against Derry, Kern and Worth's recommended values (as arXiv:1902.07811 quotes them). On average r²SCAN's were 0.28 eV (5.9%) off, PBEsol's 0.20 eV (4.2%) and RPBE's 0.41 eV (8.7%), mostly too low, where our mark was 5%. Their changes between faces were 38 to 43% off, against a mark of 35%, though about 89% had the right sign.", "results": {"r²SCAN": {"ballistic_conductance_along": {"[001]": {"in_quanta_of_2e2_over_h_per_nm_of_width": 10.4, "per_area_of_the_cross_section_per_fOhm_m2": 0.617, "the_bulk's_per_fOhm_m2": 0.581, "over_the_bulk's": 1.06, "quanta_with_the_chemical_potential_shifted_by_eV": {"-0.2": 10.2, "-0.1": 10.9, "+0.1": 9.52, "+0.2": 8.38}, "conductivity_over_the_bulk's_if_all_states_had_one_lifetime": 0.809}, "[1-10]": {"in_quanta_of_2e2_over_h_per_nm_of_width": 7.16, "per_area_of_the_cross_section_per_fOhm_m2": 0.427, "the_bulk's_per_fOhm_m2": 0.571, "over_the_bulk's": 0.747, "quanta_with_the_chemical_potential_shifted_by_eV": {"-0.2": 7.41, "-0.1": 7.82, "+0.1": 6.9, "+0.2": 6.53}, "conductivity_over_the_bulk's_if_all_states_had_one_lifetime": 0.446}}, "density_of_states_at_the_chemical_potential_per_eV_and_atom_of_the_conductor": 0.404, "the_bulk's_density_of_states": 0.291, "work_function_eV": 4.14, "excess_energy_eV_per_atom": 0.221, "excess_energy_per_nominal_surface_J_m2": 1.35}, "PBEsol": {"lengths_scaled_by": 0.9967, "ballistic_conductance_along": {"[001]": {"in_quanta_of_2e2_over_h_per_nm_of_width": 10.5, "per_area_of_the_cross_section_per_fOhm_m2": 0.625, "the_bulk's_per_fOhm_m2": 0.584, "over_the_bulk's": 1.07, "quanta_with_the_chemical_potential_shifted_by_eV": {"-0.2": 10.3, "-0.1": 11.1, "+0.1": 9.56, "+0.2": 8.5}, "conductivity_over_the_bulk's_if_all_states_had_one_lifetime": 0.812}, "[1-10]": {"in_quanta_of_2e2_over_h_per_nm_of_width": 7.27, "per_area_of_the_cross_section_per_fOhm_m2": 0.435, "the_bulk's_per_fOhm_m2": 0.576, "over_the_bulk's": 0.754, "quanta_with_the_chemical_potential_shifted_by_eV": {"-0.2": 7.53, "-0.1": 8.05, "+0.1": 6.93, "+0.2": 6.8}, "conductivity_over_the_bulk's_if_all_states_had_one_lifetime": 0.442}}, "density_of_states_at_the_chemical_potential_per_eV_and_atom_of_the_conductor": 0.438, "the_bulk's_density_of_states": 0.31, "work_function_eV": 4.14, "excess_energy_eV_per_atom": 0.229, "excess_energy_per_nominal_surface_J_m2": 1.41}, "RPBE": {"lengths_scaled_by": 1.0122, "ballistic_conductance_along": {"[001]": {"in_quanta_of_2e2_over_h_per_nm_of_width": 10.3, "per_area_of_the_cross_section_per_fOhm_m2": 0.607, "the_bulk's_per_fOhm_m2": 0.574, "over_the_bulk's": 1.06, "quanta_with_the_chemical_potential_shifted_by_eV": {"-0.2": 10.1, "-0.1": 10.8, "+0.1": 9.23, "+0.2": 8.54}, "conductivity_over_the_bulk's_if_all_states_had_one_lifetime": 0.802}, "[1-10]": {"in_quanta_of_2e2_over_h_per_nm_of_width": 7.26, "per_area_of_the_cross_section_per_fOhm_m2": 0.427, "the_bulk's_per_fOhm_m2": 0.562, "over_the_bulk's": 0.761, "quanta_with_the_chemical_potential_shifted_by_eV": {"-0.2": 7.32, "-0.1": 7.84, "+0.1": 7.09, "+0.2": 7.16}, "conductivity_over_the_bulk's_if_all_states_had_one_lifetime": 0.449}}, "density_of_states_at_the_chemical_potential_per_eV_and_atom_of_the_conductor": 0.465, "the_bulk's_density_of_states": 0.328, "work_function_eV": 4.02, "excess_energy_eV_per_atom": 0.191, "excess_energy_per_nominal_surface_J_m2": 1.14}}, "agreement_on_the_conductance_per_area": {"[001]": {"range_across_methods_as_percent_of_their_mean": 3, "it_is": "above the bulk's in every method"}, "[1-10]": {"range_across_methods_as_percent_of_their_mean": 2, "it_is": "below the bulk's in every method"}}, "inside_the_film": {"about": "In r²SCAN. The shares of the conductance along [001] weigh each state by its projections on the atoms' spheres, which favour d orbitals.", "layers": 9, "spacings_of_the_top_layers_in_the_bulk_and_here_A": [[1.445, 1.294], [1.445, 1.518], [1.445, 1.461]], "percent_of_the_conductance_by_layer_from_the_top": [["Al2", 6.7], ["AlSc", 19.5], ["Al2", 4.7], ["AlSc", 16.7], ["Al2", 4.8], ["AlSc", 16.7], ["Al2", 4.7], ["AlSc", 19.5], ["Al2", 6.7]]}, "structure_in_r²SCAN": {"repeat_A": [[4.0866, 0.0, 0.0], [0.0, 5.7793, 0.0]], "currents'_directions": {"[001]": [1.0, 0.0, 0.0], "[1-10]": [0.0, 1.0, 0.0]}, "atoms_A": [["Al", 2.043, 1.384, 7.572], ["Al", 2.043, -1.384, 7.572], ["Al", 4.087, 0.0, 8.757], ["Sc", 4.087, 2.89, 8.976], ["Al", 2.043, -1.429, 10.384], ["Al", 2.043, 1.429, 10.384], ["Al", 4.087, 2.89, 11.829], ["Sc", 4.087, 0.0, 11.862], ["Al", 2.043, 1.445, 13.3], ["Al", 2.043, -1.445, 13.3], ["Al", 4.087, 0.0, 14.771], ["Sc", 4.087, 2.89, 14.738], ["Al", 2.043, -1.46, 16.216], ["Al", 2.043, 1.46, 16.216], ["Al", 4.087, 2.89, 17.843], ["Sc", 4.087, 0.0, 17.624], ["Al", 2.043, 1.505, 19.028], ["Al", 2.043, -1.505, 19.028]]}, "run_times": ["r²SCAN relaxation of a bulk crystal, in VASP, 3 runs (1 to 4 atoms): 12 to 28 s each on 16 vCPUs (AMD EPYC).", "r²SCAN bands of a bulk crystal, in VASP (4 atoms): 249 s on 32 vCPUs (Intel Xeon).", "PBEsol relaxation of a bulk crystal, in VASP, 4 runs (1 to 4 atoms): 6 to 19 s each on 16 vCPUs (AMD EPYC).", "PBEsol bands of a bulk crystal, in VASP (4 atoms): 132 s on 32 vCPUs (AMD EPYC).", "RPBE relaxation of a bulk crystal, in VASP, 4 runs (1 to 4 atoms): 6 to 17 s each on 16 vCPUs (AMD EPYC).", "RPBE bands of a bulk crystal, in VASP (4 atoms): 50 s on 32 vCPUs (AMD EPYC).", "PBEsol relaxation of a film, in VASP, 2 runs (18 atoms): 188 to 417 s each on 16 vCPUs (AMD EPYC, Intel Xeon).", "r²SCAN relaxation of a film, in VASP (18 atoms): 1,173 s on 16 vCPUs (AMD EPYC).", "r²SCAN single point of a film, in VASP, 2 runs (18 atoms): 573 to 613 s each on 16 vCPUs (AMD EPYC, Intel Xeon).", "r²SCAN bands of a film, in VASP (18 atoms): 17,574 s on 16 vCPUs (AMD EPYC).", "r²SCAN single point of a bulk crystal, in VASP, 2 runs (1 to 4 atoms): 20 to 176 s each on 16 vCPUs (AMD EPYC, Intel Xeon).", "PBEsol bands of a film, in VASP (18 atoms): 6,466 s on 16 vCPUs (AMD EPYC).", "PBEsol single point of a bulk crystal, in VASP, 2 runs (1 to 4 atoms): 5 to 38 s each on 16 vCPUs (AMD EPYC, Intel Xeon).", "RPBE bands of a film, in VASP (18 atoms): 5,943 s on 16 vCPUs (AMD EPYC).", "RPBE single point of a bulk crystal, in VASP, 2 runs (1 to 4 atoms): 37 to 131 s each on 16 vCPUs (AMD EPYC)."]}